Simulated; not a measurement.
{"formula": "Pt6Cu5Sn", "space_group": "Immm", "property": "optical response and colour of a metal", "method": {"name": "r²SCAN", "program": "dft", "known_error": "In our tests on 21 metals, its reflectance near 633 nm missed the measured one by 4 percentage points in the median, but by 19 to 28 in copper, TiN and AuAl₂, and in an earlier test by 38 in VN."}, "notes": ["The spectrum is that of independent particles, without local fields or spin–orbit coupling. The free electrons' damping isn't calculated, but taken as 0.1 eV. The transitions between bands are smeared by 0.1 eV, and their lifetimes, which would smooth peaks and dips, are left out.", "A reflectance is a flat surface's at normal incidence, and the colour is that of its mirror reflection in daylight. They and ε are means over polarisations. The film is free-standing and has that mean ε, and the sunlight is AM1.5G. The sphere is far smaller than the wavelength, and a value for a range is a mean over photon energy.", "r²SCAN puts the filled d bands of Cu too high, so any transitions from them begin too low, in a true metal by some tenths of an eV.", "The lowest plasmon is taken as the first energy at which ε₁ rises through zero with an ε₂ under 2, or under 5 if that zero is sharp."], "structure": {"cell": {"a": 3.988, "b": 7.106, "c": 11.943}, "sites": [["Pt", "4g", 0, 0.2384, 0], ["Pt", "8l", 0, 0.2544, 0.3314], ["Cu", "2b", 0, 0.5, 0.5], ["Cu", "4i", 0, 0, 0.1698], ["Cu", "4j", 0.5, 0, 0.3288], ["Sn", "2c", 0.5, 0.5, 0]], "relaxed_in": "r²SCAN", "starting_structure": "a calculated one from the Alexandria database"}, "values": {"unscreened_plasma_energy_of_free_electrons_eV": 5.92, "least_unscreened_plasma_energy_over_polarisations_eV": 5.4, "polarisation_of_plasmon_and_onset": "along b", "lowest_plasmon_eV": null, "interband_onset_eV": null, "reflectance_percent": {"450 nm": 57, "550 nm": 56, "633 nm": 57, "650 nm": 57}, "permittivity_at_633_nm": {"ε1": -3.2, "ε2": 18}, "interband_ε2": {"0.5 eV": 46, "0.75 eV": 30, "1 eV": 25, "1.25 eV": 22, "1.5 eV": 18, "2 eV": 18, "3 eV": 13, "5 eV": 5.8}, "plasmonic_quality_−ε1/ε2_at_633_nm": 0.17, "colour_CIELAB": {"L*": 80, "a*": 1, "b*": -1, "C*": 1}, "sunlight_absorbed_by_an_opaque_piece_percent": 35, "daylight_through_a_10_nm_film_percent": 24, "width_of_hyperbolic_range_eV": 0.0, "absorption_of_a_small_sphere_in_water_um2_per_um3": {"400 to 700 nm": 16, "700 to 1350 nm": 5.5}, "mean_interband_ε2_from_800_to_2500_nm": 26}, "ground_state": {"method": "r²SCAN", "program": "dft", "energy_above_hull_meV_per_atom": 1, "magnetic_order": "none"}, "notes_on_the_results": {"notes": ["The free electrons' plasma energy is 5.92 eV (5.8 along a, 6.5 along b and 5.4 along c). The plasmon is given for light polarised along b, where the crystal conducts best. That polarisation's ε₁ first rises through zero at 4.92 eV, but with an ε₂ of 5.1 that is too damped to count as a plasmon. That polarisation has no plasmon up to 24 eV.", "For light polarised along b, the ε₂ of the transitions between bands is already over 1 at 0.3 eV, the lowest energy that is looked at, so no onset is given.", "At 633 nm, depending on the polarisation, it reflects 54% along a, 62% along b and 54% along c, a contrast of 8 points.", "The absorption of a small sphere of it in water has no strong, clear peak between 0.5 and 5 eV, but rises to 67 μm² per μm³ by 5 eV. The sphere's plasmon needs ε₁ near −3.5 and a small ε₂.", "From 4.90 eV to 5.35 eV, ε₁ is negative for one polarisation and positive for another, and that is the widest of several such stretches. But to count as hyperbolic it has to be larger in size than ε₂ in both, and no such range is 0.05 eV wide. Within that stretch it comes nearest at 5.12 eV, where ε is −0.25 + 6.1i along a, 0.30 + 5.1i along b and 0.09 + 6.2i along c."]}, "run_times": {"this_property": ["r²SCAN single point with independent-particle optics (12 atoms, 432 k-points, 194 bands, k·p interpolation between the k-points): 4.7 min on 4 vCPUs (AMD EPYC)."]}}